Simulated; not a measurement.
{"formula": "Mo2SeS3", "space_group": "P3m1", "property": "core-level shift in X-ray photoemission", "of": {"line": "Se 3d", "reference": "2H-NbSe₂, in space group 194"}, "method": {"name": "r²SCAN without spin–orbit coupling, with a core electron taken out of one atom in a supercell of 54 atoms, and the valence electrons relaxed (ΔSCF). Our own script subtracts the reference crystal's result", "program": "VASP 6.6.1, with our DFT code and pydefect 0.10.1 for a charged supercell's images", "known_error": "In our tests on 31 lines of mostly covalent crystals with a gap and no oxygen or halogen, it missed the measured shifts by 0.3 eV on average, usually too high, and by about 0.9 in diamond, AlN and ZnS, while in ionic oxides most shifts were about 1 eV too high."}, "notes": ["The hole leaves the supercell charged. The screening part includes a correction of +0.13 eV for its periodic images, with the electrons' permittivity of 6.1 to 15.1 that our DFT code gives in r²SCAN.", "Counted from the valence band's top, as the known error's measurements of such crystals are too, a shift tells as much of that top as of the atom's charge. Counted from the Fermi level, as most spectra are, the line would lie higher by up to that top's real distance from the conduction band. The top is r²SCAN's, whose error differs between kinds of state, so a small shift between two crystals with unlike tops may be the functional's.", "A positive shift is a higher binding energy than the reference's. The initial-state part is from the level's depth in the ground state, and the screening part is positive where the hole is screened less well than in the reference. Satellites, vibrations and surfaces are left out.", "The level's depth is from the crystal's own cell, and the screening part from two runs of the supercell with the same settings, with the hole and without. There the hole's atom is a species of its own, and the others may have softer PAW files.", "The reference was calculated at its measured structure."], "caution": "The crystal's structure or ground state is in some doubt; see the notes after the results.", "structure": {"cell": {"a": 3.205, "c": 12.595}, "sites": [["Mo", "1a", 0, 0, 0], ["Mo", "1b", "1/3", "2/3", 0.4899], ["Se", "1a", 0, 0, 0.6252], ["S", "1a", 0, 0, 0.3682], ["S", "1b", "1/3", "2/3", 0.1228], ["S", "1b", "1/3", "2/3", 0.8773]], "relaxed_in": "r²SCAN+rVV10", "starting_structure": "a calculated one from the Materials Project"}, "values": {"binding_energy_from_the_valence_band_top_eV": 54.09, "binding_energy_shift_eV": 0.99, "initial_state_part_eV": 0.67, "screening_part_eV": 0.32, "counted_from": "the valence band's top", "reference_counted_from": "the Fermi level"}, "ground_state": {"method": "r²SCAN+rVV10", "program": "our DFT code", "energy_above_hull_meV_per_atom": 7, "magnetic_order": "none"}, "notes_on_the_results": {"notes": ["The remaining notes are on the crystal's structure and ground state.", "An estimate puts this formula's other structure higher. It rests on a stored DFT result in our DFT code's r²SCAN, shifted by a fit to the scale of our DFT code's r²SCAN+rVV10. Only the shift depends on a structure that a learned potential relaxed.", "At its size, the gap in r²SCAN+rVV10 is typically 20 to 40% too narrow, by our tests, and can be under half the real one."]}, "run_times": {"this_property": ["Our DFT code, r²SCAN DFPT permittivity and Born charges with their ground state (6 atoms, 363 k-points, further k-points of its own for the field's response): 16 s on 16 vCPUs (AMD EPYC).", "pydefect, image-charge correction: 2 s on 4 vCPUs (AMD EPYC).", "Its runs, timed or not, include those on its reference."]}}